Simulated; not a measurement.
{"formula": "LaCuAu4Al2", "space_group": "R-3m", "property": "orbital make-up of the electronic states", "method": {"name": "r²SCAN, with Löwdin's projections of the states", "program": "our DFT code", "known_error": "In our tests on 61 crystals, our DFT code and VASP agreed within 0.05 eV on a centre and 1 point on a share nine times in ten, but another choice of orbitals often changes a share by 10 to 60% of itself, and typically moves a centre by 0.1 eV, or by 0.3 for an early metal's d and 0.7 for a metal's p."}, "notes": ["Our DFT code projects the states on free atoms' orbitals, made orthogonal by Löwdin's method, and our own script averages over energy, so counts and shares are approximate.", "A shell's centre is the mean energy of the middle 80% of its filled states, over all its element's atoms, and its marks are the means around their 10% and 90% points. Its count includes its share of the bonds, so a formally empty shell has one too.", "Energies are from the Fermi level, and states are counted down to −12 eV, or −17 for La 5d and Al 3p. A shell may have gaps between its marks, so its centre is a mean and needn't be a level. Weight in a distant band can pull a mark far out, and the centre too.", "Densities of states are of both spins, and are converged to about 5%, except beside narrow peaks and in dips. Those at the Fermi level are averaged over about 0.1 eV, so beside a steep edge they take in its tail.", "The rest of the states lies in shells that aren't named, such as most elements' outer s, or in no orbital, as between the atoms. Most metals' empty p shells aren't projected on, so their neighbours' counts and shares take in part of that weight.", "The d shell of La is wide enough to take in part of the neighbours' states, so its weight in the filled states and at the Fermi level can be too high.", "The f shell of La is empty in the free atom, so its count is mixed in from other states, and its weight in the filled states and at the Fermi level depends much on the projection.", "These states are calculated without spin–orbit coupling, which would split Au 5d."], "structure": {"cell": {"a": 4.382, "c": 27.347}, "sites": [["La", "3a", 0, 0, 0], ["Cu", "3b", 0, 0, 0.5], ["Au", "6c", 0, 0, 0.1342], ["Au", "6c", 0, 0, 0.4024], ["Al", "6c", 0, 0, 0.2347]], "relaxed_in": "r²SCAN", "starting_structure": "a calculated one from the Alexandria database"}, "values": {"filled_shells": {"La 5d": {"electrons_per_atom": 2.1, "centre_eV": -2.47, "lower_mark_eV": -6.2, "upper_mark_eV": -0.3}, "La 4f": {"electrons_per_atom": 0.2, "centre_eV": -2.21, "lower_mark_eV": -5.5, "upper_mark_eV": -0.2}, "Cu 3d": {"electrons_per_atom": 9.8, "centre_eV": -2.78, "lower_mark_eV": -4.8, "upper_mark_eV": -2.0}, "Au 5d": {"electrons_per_atom": 9.6, "centre_eV": -5.31, "lower_mark_eV": -6.7, "upper_mark_eV": -3.6}, "Al 3p": {"electrons_per_atom": 2.5, "centre_eV": -3.83, "lower_mark_eV": -7.5, "upper_mark_eV": -0.5}}, "states_at_the_fermi_level_per_eV_per_atom": 0.34, "mean_states_per_eV_per_atom_in_ranges_from_the_fermi_level": {"−1.5 to 0 eV": 0.37, "−0.3 to 0 eV": 0.33, "0 to 0.3 eV": 0.37, "0 to 1.5 eV": 0.39}, "shares_at_the_fermi_level_percent": {"Al 3p": 31, "La 5d": 23, "Au 5d": 13, "Cu 3d": 3, "La 4f": 3, "the rest": 27}, "states_at_the_fermi_level_per_eV_per_atom_of_its_element": {"La 5d": 0.63, "La 4f": 0.076, "Cu 3d": 0.089, "Au 5d": 0.086, "Al 3p": 0.42}}, "ground_state": {"method": "r²SCAN", "program": "our DFT code", "energy_above_hull_meV_per_atom": 72, "magnetic_order": "none"}, "notes_on_the_results": {"notes": ["Within 1.5 eV of the Fermi level the density of states, per eV and atom and averaged over about 0.1 eV, is highest (0.53) at the lower end of that range. Within 1.5 eV of the Fermi level it is lowest (0.29) at the upper end of that range."]}, "run_times": {"this_property": ["Our DFT code, r²SCAN single point with density of states (8 atoms, 10×10×10 k-mesh, 18×18×18 k-mesh for the density of states): 21 s on 16 vCPUs (AMD EPYC)."]}}